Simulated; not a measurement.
{"formula": "Rb2CuVS4", "space_group": "Fddd", "property": "the gap in a hybrid made for molecules, with unscreened exchange at long range", "method": {"name": "a long-range corrected hybrid, starting from the crystal as relaxed in r²SCAN+rVV10", "program": "dft", "settings": {"hybrid": "CAM-B3LYP"}, "run_in": "CAM-B3LYP", "as_run": ["The DFT code calculated the crystal as relaxed in r²SCAN+rVV10, with no atom moved, in CAM-B3LYP, which has 19% exact exchange at short range and 65% at long range, with parameters fitted to molecules."], "in_general": "CAM-B3LYP (Yanai et al., 2004) and LC-ωPBE (Vydrov and Scuseria, 2006) lack a crystal's screening. Spin–orbit coupling and zero-point motion are left out. Allowing for those, in our tests CAM-B3LYP's gaps were 1 to 3 eV too wide in semiconductors and main-group oxides, and LC-ωPBE's 4 to 5, reaching 5 and 7 with partly filled d shells. CAM-B3LYP was within about 1 eV in alkali halides and alkaline-earth fluorides. The DFT code gives the levels and the moments. Our own scripts find the band edges, taking levels between the k-mesh's points from a like hybrid of shorter range."}, "notes": ["The DFT code calculated the crystal as relaxed in r²SCAN+rVV10, with no atom moved, in CAM-B3LYP, which has 19% exact exchange at short range and 65% at long range, with parameters fitted to molecules."], "values": {"band_gap_by_CAM-B3LYP_in_eV": 5.14}, "structure": {"origin_choice": 2, "cell": {"a": 5.405, "b": 13.221, "c": 23.186}, "sites": [["Rb", "16g", 0.125, 0.125, 0.4462], ["Cu", "8a", 0.125, 0.125, 0.125], ["V", "8b", 0.125, 0.125, 0.625], ["S", "32h", 0.1073, 0.2801, 0.9286]], "relaxed_in": "r²SCAN+rVV10", "starting_structure": "a measured one from the Crystallography Open Database"}, "notes_on_the_results": {"notes": ["Band gap (CAM-B3LYP): 5.14 eV, indirect, from a point near k = (0.51, 0, 0.26) to a point near k = (0, 0, 0.5). The least direct gap is 5.39 eV, at a point near k = (0.47, 0, 0). r²SCAN+rVV10's own gap is 1.45 eV, and its least direct gap is 1.74 eV. Here k is in the reciprocal axes of the conventional cell."]}, "run_times": {"this_calculation": ["CAM-B3LYP single point (16 atoms, 40 k-points): 93 s on 32 vCPUs (Intel Xeon).", "The DFT code, double-range-separated hybrid single point with band energies (16 atoms, 40 k-points, bands at 3 k-points): 61 s on 32 vCPUs (AMD EPYC).", "Together these used 82 vCPU-minutes."]}}